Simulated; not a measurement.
{"formula": "Mn2Pd5As", "space_group": "Pbam", "property": "electric field gradients and quadrupole couplings", "method": {"name": "r²SCAN", "program": "dft", "known_error": "In our tests on 74 crystals, none a known magnet or with a U, 83 quadrupole couplings lay typically 10% from the measured ones, but small ones can be far off, and in four salts with nearly degenerate d orbitals Fe's Mössbauer splittings were mostly 1.6 to 3 times too large."}, "notes": ["The gradients are for atoms at rest. Vzz is the tensor's principal value of largest size. A coupling is the size of eQVzz/h, for the isotope's tabulated quadrupole moment Q (Stone, IAEA, INDC(NDS)-0833, 2021). A site's number counts its element's sites in the structure's order.", "The gradients are those of the magnetic state, whose order, uneven filling of the orbitals or slight distortion can give a site a gradient or an asymmetry that the structure's symmetry forbids. Where it makes a site's atoms differ, the largest is given. An NQR line leaves out the hyperfine field of that order, which would split it.", "The remaining notes are on the crystal's structure and ground state.", "r²SCAN can give a metal moments that are too large, or that the real one lacks, and can choose the wrong order."], "caution": "Some of these results are doubtful; see the notes after them.", "values": {"sites": {"Mn": {"Vzz_1e21_V_per_m2": 1.4, "asymmetry": 0.89, "isotope": "55Mn", "quadrupole_coupling_size_MHz": 11.2, "highest_NQR_line_MHz": 3.0}, "Pd1": {"Vzz_1e21_V_per_m2": null}, "Pd2": {"Vzz_1e21_V_per_m2": null}, "Pd3": {"Vzz_1e21_V_per_m2": null}, "As": {"Vzz_1e21_V_per_m2": 4.86, "asymmetry": 0.04, "Vzz_axis": "along a (towards a neighbouring Pd)", "isotope": "75As", "quadrupole_coupling_size_MHz": 36.6, "highest_NQR_line_MHz": 18.3}}}, "structure": {"cell": {"a": 5.464, "b": 10.658, "c": 4.132}, "sites": [["Mn", "4g", 0.1713, 0.1435, 0], ["Pd", "2b", 0, 0, 0.5], ["Pd", "4g", 0.188, 0.3948, 0], ["Pd", "4h", 0.0735, 0.7392, 0.5], ["As", "2d", 0, 0.5, 0.5]], "relaxed_in": "r²SCAN", "starting_structure": "a guess, made by putting other elements into another crystal's structure, and relaxing or resizing it with learned potentials"}, "ground_state": {"method": "r²SCAN", "program": "dft", "energy_above_hull_meV_per_atom": 20, "magnetic_order": "antiferromagnetic"}, "notes_on_the_results": {"notes": ["In 10²¹ V/m², Vzz comes out as +4.75 (asymmetry 0.86) at Pd1, +1.94 (asymmetry 0.35) at Pd2 and −3.15 (asymmetry 0.12) at Pd3. That isn't given as a value, since it's what is left of large parts that cancel, on which our codes have disagreed.", "Among the atoms of As, Vzz lies along 2 different directions.", "By Löwdin's projections, As's p orbital along the axis of Vzz holds 1.19 electrons, and the two across it 1.23 each on average. These counts move charge from anions to cations, so they compare only between sites with like neighbours, and to about 0.03 electron. In our tests an imbalance of under 0.2 electron followed the gradient poorly.", "At Mn, a coarser mesh of k-points may change the gradient by up to a quarter, or by 0.04 × 10²¹ V/m² where it is small.", "Where the asymmetry is near 1, Vzz's sign and axis say little."]}, "run_times": {"this_property": ["r²SCAN single point with electric field gradients, 2 runs (16 atoms, spin-polarised): 96 s (378 k-points) and 3.6 min (780 k-points) on 16 vCPUs (AMD EPYC).", "r²SCAN single point (16 atoms, 378 k-points, spin-polarised): 1.9 min on 16 vCPUs (AMD EPYC).", "Together these used 1.9 vCPU-hours."]}}